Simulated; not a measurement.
{"formula": "KCuF4", "space_group": "P2_1/c", "property": "spin–orbit splittings at the band edges", "method": {"name": "r²SCAN with spin–orbit coupling", "program": "dft", "known_error": "In our tests on 11 semiconductors with no atom heavier than tellurium, r²SCAN's split-off energies were typically 5% under the measured ones (in Carrier and Wei, arXiv:cond-mat/0403409), while its gaps are usually too narrow, and its spin splittings have had only one test against measurement (Sakano et al., arXiv:1205.3005)."}, "notes": ["The bands, and so the gap, were made self-consistent with spin–orbit coupling, with no atom moved.", "The crystal has an inversion, which with time reversal keeps every level twofold, so no band's spins are split.", "Coordinates of k are in the reciprocal axes of the conventional cell.", "The remaining notes are on the crystal's structure and ground state.", "In our tests on oxides and fluorides of Cu or Ag that is beyond divalent, the gap in r²SCAN was typically 45 to 65% narrower than HSE06's, which may itself be too wide."], "values": {"r²SCAN_gap_without_the_coupling_eV": 1.47, "r²SCAN_gap_with_the_coupling_eV": 1.46, "valence_top_at": "near k = (0.5, 0.42, 0)", "conduction_bottom_at": "zone-boundary point k = (0, 0.5, 0)", "valence_spin_splitting_meV": 0, "valence_spin_splitting_coefficient_α_eV_Å": 0, "conduction_spin_splitting_meV": 0, "conduction_spin_splitting_coefficient_α_eV_Å": 0}, "structure": {"cell": {"a": 5.826, "b": 7.925, "c": 8.309, "beta": 110.93}, "sites": [["K", "4e", 0.4101, 0.2483, 0.3524], ["Cu", "2a", 0, 0, 0], ["Cu", "2c", 0, 0, 0.5], ["F", "4e", 0.0012, 0, 0.2143], ["F", "4e", 0.0694, 0.7182, 0.0173], ["F", "4e", 0.3166, 0.0468, 0.5795], ["F", "4e", 0.3191, 0.0394, 0.0792]], "relaxed_in": "r²SCAN", "starting_structure": "a guess, made by putting other elements into another crystal's structure, and relaxing or resizing it with learned potentials"}, "ground_state": {"method": "r²SCAN", "program": "dft", "energy_above_hull_meV_per_atom": 23, "magnetic_order": "none"}, "notes_on_the_results": {"notes": ["Without the coupling, neither edge is a threefold level that lies clear of the other bands, so no split-off energy is given.", "The remaining notes are on the crystal's structure and ground state.", "The crystal's relaxation began in space group P-1 with 24 atoms in the primitive cell, and ended within 0.03 Å of the higher symmetry of space group P2_1/c.", "The crystal lies 23 meV per atom above another structure of this formula, one from our own calculations in space group Cmcm."]}, "run_times": {"this_property": ["r²SCAN+SOC single point with band energies (24 atoms, 32 k-points, with a search for the band edges over many further k-points): 19 s on 16 vCPUs (AMD EPYC)."]}}